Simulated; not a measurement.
{"formula": "KFeO2", "space_group": "Pbca", "property": "relaxed structure and ground state", "method": {"name": "revPBE", "program": "dft", "in_general": "The crystal is relaxed with density functional theory in a plane-wave PAW code, using revPBE, a GGA functional, with spin. DFT starts from a learned potential's guess (PET-MAD or PET-OMat) where that lies near the starting structure, and from the starting structure too where the guess goes far. A few collinear magnetic orders are tried wherever a moment survives, and the relaxation keeps the starting symmetry unless such an order lowers it. All this is at 0 K, for perfectly ordered crystals, without zero-point energy, spin–orbit coupling, a Hubbard U or long-range dispersion forces."}, "structure": {"cell": {"a": 5.764, "b": 11.525, "c": 16.131}, "sites": [["K", "8c", 0.1691, 0.234, 0.1877], ["K", "8c", 0.2578, 0.0034, 0.5641], ["Fe", "8c", 0.198, 0.2343, 0.4379], ["Fe", "8c", 0.2325, 0.511, 0.8124], ["O", "8c", 0.0728, 0.5192, 0.2219], ["O", "8c", 0.1144, 0.7258, 0.0292], ["O", "8c", 0.1995, 0.5872, 0.4021], ["O", "8c", 0.2331, 0.1649, 0.8476]], "relaxed_in": "revPBE", "starting_structure": "a measured one from the Crystallography Open Database", "before_relaxation": {"space_group": "Pbca", "cell": {"a": 5.577, "b": 11.227, "c": 15.89}, "sites": [["K", "8c", 0.184, 0.238, 0.18], ["K", "8c", 0.242, 0.008, 0.572], ["Fe", "8c", 0.215, 0.237, 0.435], ["Fe", "8c", 0.243, 0.506, 0.817], ["O", "8c", 0.068, 0.519, 0.216], ["O", "8c", 0.091, 0.711, 0.017], ["O", "8c", 0.157, 0.584, 0.404], ["O", "8c", 0.218, 0.169, 0.839]]}}, "values": {"volume_Å3_per_atom": 16.74, "density_g_per_cm3": 3.15, "formation_energy_eV_per_atom": -1.437, "band_gap_eV": 1.82, "least_direct_gap_eV": 1.82, "magnetic_order": "antiferromagnetic", "net_spin_moment_μB_per_formula_unit": 0.0, "largest_atomic_spin_moment_μB": 3.27}, "measured": ["Measured at an unlisted temperature: a = 5.577 Å, b = 11.227 Å and c = 15.890 Å (Tomkowicz and Szytuła, Journal of Physics and Chemistry of Solids 38, 1117, 1977; COD 1530885). The relaxed volume is 7.7% larger. In the measured cell, the relaxed fractional coordinates put every atom within 0.29 Å of its measured place. One K atom's 2 nearest K in the measured crystal lie at a mean of 3.31 Å, and in the relaxed one the same atoms lie at a mean of 3.54 Å. One K atom's nearest Fe in the measured crystal lies at 3.19 Å, and in the relaxed one those two lie 3.39 Å apart. Either the calculation or the measurement may be at fault, since published coordinates are often much less sure than the cell."], "notes_on_the_results": {"notes": ["Relaxed KFeO₂: space group Pbca, 64 atoms in the primitive cell, 16.74 Å³ per atom, 3.15 g/cm³", "Neighbours: K1 has 8 O at 2.83 to 3.50 Å, 2 Fe at 3.39 and 3.49 Å and 3 K (1 at 3.41 and 2 at 3.51 Å) [2 more O at 3.89 to 3.92 Å]. K2 has 6 O (4 at 2.77 to 2.82 and 2 at 3.26 to 3.43 Å), 3 Fe (1 at 3.37, 1 at 3.46 and 1 at 3.55 Å) and 2 K at 3.41 and 3.47 Å [2 more O at 3.61 to 3.66 Å]. Fe1 and Fe2 have 4 O at 1.87 to 1.89 Å [FeO₄ tetrahedron, angles 106 to 113°]. O1 and O3 have 2 Fe at 1.87 to 1.89 Å (135 to 139° apart) and 4 K at 2.77 to 3.43 Å. O2 and O4 have 2 Fe at 1.87 to 1.88 Å (139 to 147° apart) and 3 K (2 at 2.82 to 2.85 and 1 at 3.26 to 3.50 Å). The shortest Fe–Fe distance is 3.48 Å.", "DFT ends in this structure both from the starting structure and from a learned potential's guess.", "Formation energy: −1.437 eV per atom, from bcc K (space group Im-3m), ferromagnetic bcc Fe (space group Im-3m) and O₂ molecules.", "Magnetism: antiferromagnetic, with no net moment. Spins are opposed in all of the Fe1–Fe2 pairs at 3.48 Å and in all of the Fe2–Fe2 pairs at 3.52 Å. The spins form alternating (001) layers, 2.0 Å apart. The pairs that O bridges at over 140° are Fe–O–Fe at 3.59 Å (147°), all opposed. The moments within atomic spheres, whose radii are about 0.4 of each atom's shortest bond and so grow with it, are Fe1 ±3.27, Fe2 ±3.25 μB.", "This is the lowest state found from 86 collinear starts. On the structure relaxed from parallel spins, rougher runs with fewer k-points give the states these energies in meV per Fe, by the share of pairs that are opposed: this order (all of Fe1–Fe2 at 3.51 Å, all of Fe2–Fe2 at 3.55 Å and all of Fe1–Fe1 at 3.57 Å), −542; 3/4 of Fe1–Fe2 at 3.51 Å, all of Fe2–Fe2 at 3.55 Å and all of Fe1–Fe1 at 3.57 Å, −481; all of Fe1–Fe2 at 3.51 Å, half of Fe2–Fe2 at 3.55 Å and all of Fe1–Fe1 at 3.57 Å, −479; parallel, 0. With each relaxed and with the full k-points, this state lies 595 meV per Fe below parallel spins. The list leaves out further states, from −428 up.", "Band gap (revPBE): 1.82 eV, direct, at a point near k = (0.43, 0, 0). Here k is in the reciprocal axes of the conventional cell."]}, "run_times": {"this_calculation": ["The learned potential PET-OMat, first guess at the structure, which DFT may not use (64 atoms): 15 s on 4 vCPUs (AMD EPYC).", "revPBE single point, 3 runs (64 atoms): from 25 s (16 k-points, light settings) to 62 s (8 k-points, spin-polarised) on 4 vCPUs (AMD EPYC), summing to 2.5 min.", "revPBE single point, 90 runs (spin-polarised): from 17 s (64 atoms, 16 k-points, light settings) to 2.3 min (128 atoms, 12 k-points, light settings) on 16 vCPUs, summing to 75 min.", "revPBE relaxation, 3 runs (64 atoms, spin-polarised): from 40 s (8 k-points, 5 steps) to 1.7 min (16 k-points, 6 steps) on 16 vCPUs, summing to 3.5 min.", "revPBE single point with band energies, 2 runs (64 atoms, 40 k-points, spin-polarised): 1.8 min (bands at 18 k-points) and 4.7 min (bands at 39 k-points) on 16 vCPUs.", "Together these used 23 vCPU-hours."]}}